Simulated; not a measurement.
{"formula": "ZrCo4Ga", "space_group": "F-43m", "property": "Bader charges", "method": {"name": "r²SCAN, with Bader's analysis of the density", "program": "our DFT code", "known_error": "In our tests on over 100 crystals, our DFT code's and VASP's mean charges of an element differed by 0.01 e in the median, and by about 0.3 e at most, in perchlorates, where our DFT code's match a calculation with all the electrons."}, "notes": ["A Bader charge is not an oxidation state: in a salt it's usually smaller, and in an alloy it also counts how the atoms share the space.", "Our own script averages the atoms' charges, and gives any maximum of the density on a bond between two like atoms of a non-metal or metalloid to those atoms.", "Electrons between the atoms, as in an electride, count as an atom's unless the density has a maximum there.", "The remaining notes are on the crystal's structure and ground state.", "r²SCAN puts the magnetic metals Cr, Fe and Co too low in energy beside many of their compounds, so one that has been made can seem unstable, most of all where that element is among its competing phases.", "r²SCAN can give a metal moments that are too large, or that the real one lacks, and can choose the wrong order."], "values": {"mean_charges_e": {"Zr": 1.54, "Co": -0.37, "Ga": -0.05}, "mean_basin_volumes_Å3": {"Zr": 13.1, "Co": 12.7, "Ga": 15.0}}, "structure": {"cell": {"a": 6.809}, "sites": [["Zr", "4a", 0, 0, 0], ["Co", "16e", 0.6253, 0.6253, 0.6253], ["Ga", "4c", 0.25, 0.25, 0.25]], "relaxed_in": "r²SCAN", "starting_structure": "a calculated one from the Alexandria database"}, "ground_state": {"method": "r²SCAN", "program": "our DFT code", "energy_above_hull_meV_per_atom": 91, "magnetic_order": "ferromagnetic"}, "run_times": {"this_property": ["Our DFT code, r²SCAN single point with Bader charges (6 atoms, 10×10×10 k-mesh, spin-polarised): 57 s on 4 vCPUs (AMD EPYC)."]}}